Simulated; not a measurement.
{"formula": "NdBi2O4Br", "space_group": "P4/mmm", "property": "point defect", "of": {"defect": "Mn on Nd's site"}, "method": {"name": "r²SCAN supercell at one k-point, searched from several starting structures in PBEsol, relaxed in VASP, given its energies by single points in our DFT code, corrected for its size, and set against HSE06's band edges", "program": "VASP 6.6.1 for the supercells' structures, with our DFT code for their energies, our DFT code for the band edges and the permittivity, and pydefect 0.10.1 for the correction", "known_error": "Twenty-nine levels of Ti to Cu, nearly all in tetrahedral semiconductors, were 0.2 eV from measured ones on average, but both in gaps of over 3.5 eV were 0.8 too high; formation energies were 0.5 eV off for Schottky and Frenkel pairs, nearly all in halides, and a like calculation of neutral oxygen vacancies was 0.8 eV off. All those tests but the oxygen vacancies' had VASP's energies for the supercells, and not our DFT code's. The cells weren't relaxed again in our DFT code, which would usually change the energies only slightly. A capture's relaxation and emission peak are more sensitive to that."}, "notes": ["Charges from +4 to 0 were calculated, in a supercell of 64 atoms whose images lie 11.2 Å apart. There, at one mean-value k-point, away from Γ, VASP relaxed 29 defect structures with PBEsol, and then, with r²SCAN, the best at each charge that the defect held. A relaxation stops, often at its first step in the second functional, once it is predicted to gain under 4 meV more in the first or 8 meV in the second, and that gain is counted. One that runs out of steps may have up to 50 meV left. The size correction (after Kumagai and Oba) uses a static permittivity of 15 to 35 by axis.", "The competing phases have Nd only as trivalent, so a real phase with another valence could raise the defect's least cost.", "Only the nearest neighbours are listed, so longer bonds may be left out.", "The remaining notes are on the crystal's structure and ground state.", "Nd is calculated as trivalent, with its 4f electrons held in the core, so their moment and levels are left out. Its PAW file is pslibrary's, regenerated with an added f projector that was set by agreement with VASP.", "The gap in r²SCAN is typically 20 to 30% too narrow, by our tests.", "With spin–orbit coupling a gap in r²SCAN is usually too narrow, so it needn't be nearer the real one than the gap without.", "The ground state's values with spin–orbit coupling are our DFT code's without it, plus the changes that VASP finds in r²SCAN, since our DFT code can't add it with our PAW files that hold 4f electrons in the core."], "caution": "Some of these results are doubtful; see the notes after them.", "values": {"host_band_gap_eV": 2.14, "stable_charges": [3, 0], "further_charges_may_be_stable": true, "transition_levels": [{"charges": "+3/0", "above_valence_band_eV": 0.66, "below_conduction_band_eV": 1.48}], "formation_energy_with_fermi_level_at_valence_band_top_eV": {"+3": -0.75, "+2": -0.04, "+1": 0.64, "0": 1.23}, "formation_energy_with_fermi_level_in_mid_gap_eV": 1.23, "growth_for_these_energies": {"favours_the_defect": "most", "chemical_potentials_from_elements_at_0_K_eV": {"Mn": -1.86, "Nd": -6.36}, "in_equilibrium_with": ["elemental Bi", "solid Bi₄O₅Br₂ from the Materials Project", "solid BiOBr from the Materials Project", "solid NdMn₂O₅ from the Materials Project"]}, "unpaired_electrons_outside_4f_shells": {"+3": 1, "0": 4}, "capture_of_a_carrier": {"charge_before": 3, "captures": "electron", "zero_phonon_line_eV": 1.43, "relaxation_energy_eV": 0.84, "mean_phonon_energy_meV": 58, "huang_rhys_factor": 14.5, "classical_barrier_to_nonradiative_capture_eV": 0.11, "emission_peak_if_radiative_eV": 0.59, "emission_width_at_300_K_eV": 0.58}}, "structure": {"cell": {"a": 3.945, "c": 9.344}, "sites": [["Nd", "1a", 0, 0, 0], ["Bi", "2h", 0.5, 0.5, 0.272], ["O", "4i", 0, 0.5, 0.1571], ["Br", "1b", 0, 0, 0.5]], "relaxed_in": "r²SCAN", "starting_structure": "a measured one from the Crystallography Open Database"}, "ground_state": {"method": "r²SCAN", "program": "our DFT code", "energy_above_hull_meV_per_atom": 0, "magnetic_order_without_4f_moments": "none"}, "notes_on_the_results": {"notes": ["Aligned by the mean electrostatic potential, HSE06's valence-band top lies 0.41 eV below r²SCAN's, and its conduction-band bottom 0.12 eV above r²SCAN's, whose gap is 1.61 eV with the supercell's settings. These values leave out spin–orbit coupling, which narrows the ground state's gap by 0.17 eV. The 4f electrons of Nd are held in the core, so any band edge, level or trapping that they would bring is left out. Unless it is said below, a deep level stays put while those edges move, so its depth changes by that edge's shift.", "The formation energies and levels are from single points in our DFT code with r²SCAN, at the same k-point, on the structures that VASP relaxed: the perfect cell's and the defect's at charges of +4, +3, +2, +1 and 0. The elements' energies are our DFT code's too, as the chemical potentials are. The structures, the spins, the orbitals that decide which states count and the relaxation that follows a capture are VASP's. So are r²SCAN's own gap and band edges above. Our DFT code holds the 4f electrons of Nd in the core too, with an f projector that was set by agreement with VASP.", "The level (+3/0) takes more than one electron at once, but there the charge +2 lies 0.05 eV higher and +1 lies 0.06 eV higher, so near that a negative U isn't shown.", "At a charge of +3, with one unpaired electron and 68% of the atoms' spin on one Mn, it has 5 O at 1.56 to 1.83 Å, where Nd had 8 O at 2.46 Å (of which 3 O are now 3.39 to 3.43 Å away), and lies 1.1 Å off the site, and one O atom has moved 2.1 Å towards the defect's site. At a charge of 0, with four unpaired electrons and 97% of the atoms' spin on one Mn, it has 4 O at 1.89 Å, where Nd had 8 O at 2.46 Å (of which 4 O are now 3.37 to 3.41 Å away), and lies 1.2 Å off the site.", "At a charge of +3 the defect can capture an electron from the conduction-band bottom, which frees 1.43 eV. The atoms then move, by 3.9 amu^½ Å in mass-weighted distance, and give 0.84 eV to phonons, so the emission peaks at 0.59 eV. Of that relaxation, 0.27 eV is the correction for the cell's size, mostly for the ions' polarisation beyond it. The motion and its forces are only those within the cell. By the forces that set off that motion, the phonons' mean energy is 58 meV, and so the Huang–Rhys factor is 14. That makes the band 0.52 eV wide at half its height in the cold, and 0.58 eV at 300 K. The two states' parabolas cross 0.11 eV up, which is the classical barrier to capture without light. Any error in HSE06's gap passes into these energies. This capture is at the level (+3/+2), 0.71 eV above the valence-band top and 1.43 eV below the conduction-band bottom. That isn't among the levels above, since the state at a charge of +2 misses being stable by 0.05 eV where it comes nearest. In that state, with two unpaired electrons and 83% of the atoms' spin on one Mn, it has 5 O at 1.63 to 1.96 Å, where Nd had 8 O at 2.46 Å (of which 3 O are now 3.45 to 3.54 Å away), and lies 1.1 Å off the site, and one O atom has moved 1.6 Å towards the defect's site. Stiff modes rule the phonons' mean energy, so the Huang–Rhys factor is a lower bound. This isn't the light of a transition within Mn's own d or f shells, which wasn't calculated. In our tests in GaN, this method's emission peaks were 0.15 to 0.9 eV too low.", "At a charge of +1 at least one starting structure didn't settle, or rearranged the whole cell, and is left out. Where Mn has a partly filled d or f shell, its levels are less sure, since r²SCAN misplaces such a shell. At a charge of +4 a state with two unpaired electrons lay lowest in PBEsol, but had some of its charge in a band. So the one that was kept, with no unpaired electrons, may be an excited state, and that charge more stable than it seems. No run was made at a negative charge, since the search stops where PBEsol shows no level of the defect's own for more electrons, so such a state isn't ruled out.", "These numbers aren't settled, and are only for information. With the Fermi level at the valence-band top, the formation energy came out at 0.33 eV at a charge of +4.", "Br₂ and O₂ are taken as no richer than at 1000 K and 1 bar, and all else is at 0 K. With the Fermi level less than 0.25 eV above the valence-band top its energy is below zero, so it would form until it had pushed the Fermi level back.", "The remaining notes are on the crystal's structure and ground state.", "The ground state's band edges weren't searched for again with spin–orbit coupling, so its gap with that may be too wide."]}, "run_times": {"this_property": ["Our DFT code, r²SCAN single point, 2 runs (8 atoms): 5 s (64 k-points) and 6 s (256 k-points) on 4 vCPUs (Intel Xeon).", "Our DFT code, HSE06 single point with band energies (8 atoms, 64 k-points, bands at 1 k-point): 20 s on 16 vCPUs (Intel Xeon).", "Our DFT code, r²SCAN single point with band energies (8 atoms, 128 k-points, bands at 4 k-points): 5 s on 4 vCPUs (AMD EPYC).", "Our DFT code, r²SCAN DFPT Γ-point phonons, permittivity and Born charges with their ground state (8 atoms, 100 k-points, 400-point k-mesh for the field's response in a reduced basis, 1,176-point k-mesh for the sum of the electric susceptibility): 61 s on 16 vCPUs (AMD EPYC).", "pydefect, finite-size charge corrections, 28 runs: 2 to 4 s each on 4 vCPUs (Intel Xeon), summing to 60 s.", "Our DFT code, r²SCAN single point, 6 runs (64 atoms, 1 k-point): from 6 s to 22 s (spin-polarised) on 16 vCPUs (Intel Xeon), summing to 98 s.", "Its runs, timed or not, include those on the perfect crystal, and any on an element, but not those behind its hull of competing phases."]}}